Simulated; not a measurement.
{"formula": "Co5Ge3", "space_group": "Cmcm", "property": "magnetic ground state among collinear orders", "method": {"name": "r²SCAN", "program": "dft", "known_error": "On metals of V to Ni other than oxides and halides in our tests, it told rightly whether a magnet has a net moment or is an antiferromagnet in 82 of 96, made strong magnets' net moments 14% too large on average, and gave moments to 13 of 22 that have no magnetic order. Its competing phases and elements may have used any of our builds. Put on one zero, their energies agreed within 0.13 meV per atom in nine of ten, but about one magnetic run in fifty ended in another state."}, "notes": ["The moments are spins alone, and a site's is that within a sphere whose radius is about 0.4 of its atom's shortest bond.", "A label such as Co2 counts that element's sites, in the structure's order.", "r²SCAN puts the magnetic metals Cr, Fe and Co too low in energy beside many of their compounds, so one that has been made can seem unstable, most of all where that element is among its competing phases.", "Plain r²SCAN's moments in the antiferromagnetic metals that we tested were about right where the measured ones are large, but 1 to 2 μB too high where those are about 2 μB or less. Plain r²SCAN also gives moments, small or large, to many metals that have no magnetic order."], "caution": "Some of these results are doubtful; see the notes after them.", "structure": {"cell": {"a": 11.733, "b": 7.017, "c": 4.784}, "sites": [["Co", "4c", 0, 0.2279, 0.25], ["Co", "8e", 0.1705, 0, 0], ["Co", "8g", 0.123, 0.6218, 0.25], ["Ge", "4c", 0, 0.8862, 0.25], ["Ge", "8g", 0.19, 0.3054, 0.25]], "relaxed_in": "r²SCAN", "starting_structure": "a guess, made by putting other elements into another crystal's structure, and relaxing or resizing it with learned potentials"}, "values": {"magnetic_order": "antiferromagnetic", "kind_of_order_is_decided_in_this_method": false, "net_moment_μB_per_formula_unit": 0.0, "site_moments_μB": {"Co2": [1.31, -1.31], "Co1": [0.98, -0.98], "Co3": [1.44, -1.44]}, "list_of_orders": [{"order": "parallel spins", "energy_meV_per_magnetic_atom": 0}, {"order": "the ground state's order (spins opposed in none of the Co–Co pairs at 2.38 Å, 1/3 at 2.83 Å and none at 2.99 Å)", "energy_meV_per_magnetic_atom": 6.3}, {"order": "spins opposed in none of the Co–Co pairs at 2.38 Å, half at 2.83 Å and all at 2.99 Å", "energy_meV_per_magnetic_atom": 36}, {"order": "spins opposed in none of the Co–Co pairs at 2.38 Å, half at 2.83 Å and 1/3 at 2.99 Å", "energy_meV_per_magnetic_atom": 40}, {"order": "spins opposed in all of the Co–Co pairs at 2.38 Å, half at 2.83 Å and 1/3 at 2.99 Å (0.7 to 1.2 μB on Co)", "energy_meV_per_magnetic_atom": 70}]}, "ground_state": {"method": "r²SCAN", "program": "dft", "energy_above_hull_meV_per_atom": 127}, "notes_on_the_results": {"notes": ["By their coarse meshes of k-points, the list's energies can be several meV off.", "The crystal's relaxation began in space group P6_3/mcm with 16 atoms in the primitive cell, and didn't keep that symmetry.", "Another structure of this formula, one built by analogy with a form of Ni₅Ge₃, in space group C2/c, lies 49 meV per atom below the crystal.", "The magnetic order is undecided, since the lowest states are too close to rank with confidence. One of them has a net moment of 5.4 μB per formula unit, and the values are for another. Spins are parallel out to 2.39 Å, and opposed in all of the Co2–Co3 pairs at 2.83 Å and in none of the Co3–Co3 pairs at 2.89 Å. The spins form (100) layers 1.7 to 2.4 Å apart, three up and three down.", "This is the lowest state found from 11 collinear starts. The list's distances and energies, per Co, are from rougher runs with fewer k-points, on the structure relaxed from parallel spins. With the two compared states relaxed and with the full k-points, this state lies 3.8 meV per Co below parallel spins. The list leaves out further states, from +45 up.", "This order ends lower than in the list, after a relaxation that strains the crystal by up to 2.2% and shifts atoms by up to 0.12 Å."]}}